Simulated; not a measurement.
{"formula": "Mg6IrPt5", "space_group": "P2/m", "property": "orbital make-up of the electronic states", "method": {"name": "r²SCAN, with Löwdin's projections of the states", "program": "our DFT code", "known_error": "In our tests on 61 crystals, our DFT code and VASP agreed within 0.05 eV on a centre and 1 point on a share nine times in ten, but another choice of orbitals often changes a share by 10 to 60% of itself, and typically moves a centre by 0.1 eV, or by 0.3 for an early metal's d and 0.7 for a metal's p."}, "notes": ["Our DFT code projects the states on free atoms' orbitals, made orthogonal by Löwdin's method, and our own script averages over energy, so counts and shares are approximate.", "A shell's centre is the mean energy of the middle 80% of its filled states, over all its element's atoms, and its marks are the means around their 10% and 90% points. Its count includes its share of the bonds, so a formally empty shell has one too.", "Energies are from the Fermi level, and states are counted down to −12 eV. A shell may have gaps between its marks, so its centre is a mean and needn't be a level. Weight in a distant band can pull a mark far out, and the centre too.", "Densities of states are of both spins, and are converged to about 5%, except beside narrow peaks and in dips. Those at the Fermi level are averaged over about 0.1 eV, so beside a steep edge they take in its tail.", "These states are calculated without spin–orbit coupling, which would split Ir 5d and Pt 5d."], "caution": "Some of these results are doubtful; see the notes after them.", "values": {"filled_shells": {"Ir 5d": {"electrons_per_atom": 8.6, "centre_eV": -2.08, "lower_mark_eV": -4.2, "upper_mark_eV": -1.0}, "Pt 5d": {"electrons_per_atom": 9.4, "centre_eV": -3.29, "lower_mark_eV": -4.8, "upper_mark_eV": -1.7}}, "states_at_the_fermi_level_per_eV_per_atom": 0.23, "mean_states_per_eV_per_atom_in_ranges_from_the_fermi_level": {"−1.5 to 0 eV": 0.5, "−0.3 to 0 eV": 0.24, "0 to 0.3 eV": 0.22, "0 to 1.5 eV": 0.27}, "shares_at_the_fermi_level_percent": {"Pt 5d": 26, "Ir 5d": 15, "the rest": 59}, "states_at_the_fermi_level_per_eV_per_atom_of_its_element": {"Ir 5d": 0.42, "Pt 5d": 0.14}}, "structure": {"cell": {"a": 4.483, "b": 6.099, "c": 6.918, "beta": 104.32}, "sites": [["Mg", "2i", 0, 0.2482, 0], ["Mg", "4o", 0.3361, 0.2483, 0.6697], ["Ir", "1d", 0.5, 0, 0], ["Pt", "1e", 0.5, 0.5, 0], ["Pt", "2m", 0.165, 0, 0.3333], ["Pt", "2n", 0.1667, 0.5, 0.336]], "relaxed_in": "r²SCAN", "starting_structure": "a calculated one from the Alexandria database"}, "ground_state": {"method": "r²SCAN", "program": "our DFT code", "energy_above_hull_meV_per_atom": 17, "magnetic_order": "none"}, "notes_on_the_results": {"notes": ["Within 1.5 eV of the Fermi level the density of states, per eV and atom and averaged over about 0.1 eV, is highest (1.01) at −1.40 eV. Within 1.5 eV of the Fermi level it is lowest (0.21) at +0.25 eV.", "The rest of the states lies in shells that aren't named, such as most elements' outer s, or in no orbital, as between the atoms. At the Fermi level it is so large that the named shells are a poor description. Most metals' empty p shells aren't projected on, so their neighbours' counts and shares take in part of that weight."]}, "run_times": {"this_property": ["Our DFT code, r²SCAN single point with density of states (12 atoms, 288 k-points, 1,650-point k-mesh for the density of states): 34 s on 16 vCPUs (AMD EPYC)."]}}